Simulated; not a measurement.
{"title": "K dissolved in Ta", "series": ["Guests in Ta, on the host's site", "K in elemental metals, on the host's site"], "method": "Plane-wave PAW DFT in our DFT code, in a neutral periodic cell of the ideal crystal, of fixed size, at 0 K, with no zero-point energy or spin–orbit coupling. The learned potential PET-OMat-S 1.0 proposed starting structures, and gives none of the values. r²SCAN relaxed them with quicker settings: a 2×2×2 k-mesh, a smearing of 0.2 eV, coarser grids, larger cores for a host's late metals, and plane waves that fade out around 390 eV. r²SCAN's energies are single points at those structures, on a 5×5×5 mesh (interpolated from a coarser one) with that cutoff at 390 eV and a search for lower electronic and magnetic states, and are extrapolated from a smearing of 0.1 eV to none. PBEsol, RPBE and optB86b-vdW gave single points on the coarse mesh, with spin only where r²SCAN has moments and with those structures stretched to each one's own lattice, and take r²SCAN's correction for the mesh. Tantalum has 13 valence electrons.", "definitions": "A solution energy is that of putting one guest atom in the crystal, and is positive where that costs energy. The guest comes from body-centred cubic K. A removed host atom joins the host. A relaxation volume is by how much the defect would swell a free crystal, from the cell's pressure. The strain energy is roughly what that swelling would take off the solution energy, and hasn't been taken off. A route's highest saddle includes the making of any vacancy, and so is its activation energy in equilibrium, along its easiest direction. Routes and sites that aren't listed aren't compared, and may be lower.", "known_errors": "These solution energies haven't been checked against measurements. In metals, solutes' activation energies by vacancies were on average 6% off the measured ones, and their differences 74%. That misses our mark for the differences. In tests, a final mesh 1.6 times as dense moved 9 solution energies by 0.03 eV on average (0.9% of their size, and 0.06 eV at most). Cells of twice the size moved 15 solution energies by 0.05 eV on average (1.4% of their size, and 0.19 eV at most). VASP in our DFT code's place moved 9 solution energies by 0.01 eV on average (0.3% of their size, and 0.03 eV at most).", "doubts": ["Some of these results are doubtful; see the notes after them."], "host": {"name": "Ta", "structure": "body-centred cubic", "space_group": "Im-3m (229)", "r²SCAN lattice constants, Å": [3.305, 3.305, 3.305], "r²SCAN bulk modulus, GPa": 201, "supercell": "108 sites, at least 14.02 Å from their images"}, "sites": {"on the Ta site": {"solution energy, eV": {"r²SCAN": 6.32, "PBEsol": 6.18, "RPBE": 6.29, "optB86b-vdW": 5.98}, "agreement": "r²SCAN, PBEsol, RPBE and optB86b-vdW put it from 5.98 to 6.32 eV, a spread of 5% of r²SCAN's value.", "in r²SCAN": {"guest's nearest atoms' distances, Å": {"Ta": [3.0, 3.0, 3.0, 3.0, 3.0, 3.0, 3.0, 3.0, 3.36, 3.36, 3.37, 3.37, 3.37, 3.37]}, "guest's Bader charge, e": 0.43, "guest's Bader volume, Å³": 14.0, "guest's moment, μB": 0.0, "relaxation volume, Å³": 10.0, "those distances in the perfect crystal, Å": {"Ta": [2.86, 2.86, 2.86, 2.86, 2.86, 2.86, 2.86, 2.86, 3.31, 3.31, 3.31, 3.31, 3.31, 3.31]}, "guest's distance from the site, Å": 0.0, "largest move of a host atom, Å": 0.14, "strain energy of the fixed cell, eV": 0.03, "atoms around the guest (x y z from it, Å)": "Ta -1.72 1.74 -1.74; Ta -1.72 -1.74 -1.74; Ta -1.72 -1.74 1.74; Ta -1.72 1.74 1.74; Ta 1.73 -1.74 -1.74; Ta 1.73 1.74 1.74; Ta 1.73 1.74 -1.74; Ta 1.73 -1.74 1.74; Ta -3.36 0.00 0.00; Ta 3.36 0.00 0.00; Ta 0.00 -3.37 0.00; Ta 0.00 0.00 -3.37; Ta 0.00 0.00 3.37; Ta 0.00 3.37 0.00"}}}, "compared": {"each route's highest saddle over the guest on its lowest site, eV": {"by vacancies": {"r²SCAN": 2.93, "PBEsol": 3.04, "RPBE": 2.71, "optB86b-vdW": 2.96}}}, "notes_on_the_results": {"doubts": ["In r²SCAN the guest and a vacancy on the Ta sites still attract by 0.27 eV when 4.67 Å apart. If that comes from the cell's size, that site's solution, binding and activation energies are off by up to as much.", "The route by vacancies has doubts, which its own record lists."]}, "run_times": ["r²SCAN relaxation of the perfect supercell, in our DFT code (108 atoms): 93 s on 16 vCPUs (AMD EPYC).", "r²SCAN single points at the full cutoff, on the fine mesh with a search for lower electronic states, and on the coarse mesh, in our DFT code (108 atoms): 811 s on 16 vCPUs (AMD EPYC).", "single points in PBEsol, RPBE, optB86b-vdW, in our DFT code (108 atoms): 147 s on 8 vCPUs (AMD EPYC).", "relaxations of a reference crystal or molecule in each functional, in our DFT code, 4 runs (1 to 2 atoms): 5 to 15 s each on 8 vCPUs (AMD EPYC).", "a search for single sites' forms with the learned potential PET-OMat-S 1.0, which only proposes structures (108 atoms): 53 s on 4 vCPUs (AMD EPYC).", "r²SCAN relaxations of one site, in our DFT code (108 atoms): 220 s on 8 vCPUs (AMD EPYC 9755).", "r²SCAN single points at the full cutoff, on the fine mesh with a search for lower electronic states, and on the coarse mesh, in our DFT code (108 atoms): 39 s on one H100.", "single points in PBEsol, RPBE, optB86b-vdW, in our DFT code (108 atoms): 10 s on one H100."]}